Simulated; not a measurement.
{"formula": "Ba3MnTi2O9", "space_group": "P6_3mc", "property": "magnetic ground state among collinear orders", "method": {"name": "r²SCAN+U (U = 1.7 eV on Mn and 1.4 eV on Ti)", "program": "dft", "known_error": "On oxides and halides with a U in our tests, it told rightly whether a magnet has a net moment or is an antiferromagnet in 158 of 184, missed measured ordered moments by 0.3 μB on average, and gave an order to 10 of 11 that really have none. Its competing phases and elements may have used one too. Put on one zero, their energies agreed within 0.13 meV per atom in nine of ten, but about one magnetic run in fifty ended in another state."}, "notes": ["The moments are spins alone, and a site's is that within a sphere whose radius is about 0.4 of its atom's shortest bond.", "In our tests on oxides, the gap in r²SCAN with a U missed measured ones by 0.5 eV on average, and was about as often too wide as too narrow.", "The nearest spins form triangles, whose three spins can't all be opposed. So a non-collinear order, which this search leaves out, may be lower."], "caution": "Some of these results are doubtful; see the notes after them.", "structure": {"cell": {"a": 5.696, "c": 13.942}, "sites": [["Ba", "2a", 0, 0, 0], ["Ba", "2b", "1/3", "2/3", 0.1533], ["Ba", "2b", "1/3", "2/3", 0.8403], ["Mn", "2b", "1/3", "2/3", 0.5918], ["Ti", "2a", 0, 0, 0.2439], ["Ti", "2b", "1/3", "2/3", 0.4009], ["O", "6c", 0.1661, 0.8339, 0.3345], ["O", "6c", 0.1662, 0.8338, 0.6725], ["O", "6c", 0.48, 0.52, 0.5068]], "relaxed_in": "r²SCAN+U (U = 1.7 eV on Mn and 1.4 eV on Ti)", "starting_structure": "a calculated one from the Open Quantum Materials Database"}, "values": {"magnetic_order": "antiferromagnetic", "kind_of_order_is_decided_in_this_method": true, "net_moment_μB_per_formula_unit": 0.0, "site_moments_μB": {"Mn": [2.6, -2.6]}, "list_of_orders": [{"order": "the ground state's order (spins opposed in 2/3 of the Mn–Mn pairs at 5.70 Å and 2/3 at 7.71 Å)", "energy_meV_per_magnetic_atom": -3.1}, {"order": "spins opposed in 2/3 of the Mn–Mn pairs at 5.70 Å and half at 7.71 Å", "energy_meV_per_magnetic_atom": -3.0}, {"order": "spins opposed in 2/3 of the Mn–Mn pairs at 5.70 Å and 1/3 at 7.71 Å", "energy_meV_per_magnetic_atom": -2.9}, {"order": "spins opposed in none of the Mn–Mn pairs at 5.70 Å and all at 7.71 Å", "energy_meV_per_magnetic_atom": -0.2}, {"order": "parallel spins", "energy_meV_per_magnetic_atom": 0}]}, "ground_state": {"method": "r²SCAN+U", "program": "dft", "energy_above_hull_meV_per_atom": 2}, "notes_on_the_results": {"notes": ["By their coarse meshes of k-points, the list's energies can be several meV off.", "Spins are opposed in 2/3 of the Mn–Mn pairs at 5.70 Å and in 2/3 at 7.71 Å. The spins form alternating (110) layers, 2.8 Å apart.", "This is the lowest state found from seven collinear starts. The list's distances and energies, per Mn, are from rougher runs with fewer k-points, on the structure relaxed from parallel spins. With the full k-points, and relaxed only where that promised a gain, this state lies 3.0 meV per Mn below parallel spins. Relaxing this order promised next to no gain, so its structure is the one to which the parallel start relaxed. The list leaves out further states, from −0.1 up."]}}